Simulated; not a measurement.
{"formula": "NiTeF2", "space_group": "R-3m", "property": "magnetic moments under pressure", "method": {"name": "r²SCAN+U+rVV10 (U = 2.4 eV on Ni), from cells of slightly less and more volume with the shape and atoms relaxed, at 0 K", "program": "dft", "known_error": "In our tests of r²SCAN on three strongly magnetic metals, the net moment's fall with pressure was within 12% of the measured one in two of them, but three times too small in YFe₂, and in 29 crystals whose d ln m/d ln V was 1 or more, another meta-GGA found no magnetic order in half, and typically differed by a factor of two in the rest."}, "notes": ["Its molecules, chains or layers are only weakly bound to one another, so the modulus, and any slope per GPa, is rough.", "The values leave out spin–orbit coupling.", "The remaining notes are on the crystal's structure and ground state.", "r²SCAN+U+rVV10 can choose the wrong magnetic order, or give one to a crystal that really has none."], "caution": "Some of these results are doubtful; see the notes after them.", "structure": {"cell": {"a": 3.098, "c": 26.896}, "sites": [["Ni", "3a", 0, 0, 0], ["Te", "3b", 0, 0, 0.5], ["F", "6c", 0, 0, 0.3687]], "relaxed_in": "r²SCAN+U+rVV10 (U = 2.4 eV on Ni)", "starting_structure": "a calculated one from the Alexandria database"}, "values": {"log_moment_slope_with_log_volume": 0.0, "hydrostatic_bulk_modulus_GPa": 20.9}, "ground_state": {"method": "r²SCAN+U+rVV10", "program": "dft", "energy_above_hull_meV_per_atom": 240, "magnetic_order": "ferromagnetic", "kind_of_order_is_decided_in_this_method": false}, "notes_on_the_results": {"notes": ["With 2% less and more volume (steps of 0.02 in ln V), and the shape and atoms relaxed, in the same magnetic order, the pressure changes by +0.47 and −0.37 GPa, which is a bulk modulus of 20.9 GPa. Each 1% of volume changes a by 0.08% and c by 0.84%.", "The integral of the spin density's size, which is 0.51 μB per atom, changes by 0.00% when squeezed and by 0.00% when stretched, so d ln m/d ln V is 0.00. The net moment doesn't change.", "In this method a strain lowers the structure's energy, so it is mechanically unstable, and these results are for it with its symmetry kept.", "The remaining notes are on the crystal's structure and ground state.", "The magnetic order is undecided, since the lowest states are too close to rank with confidence.", "The crystal comes out as a metal with its U, which suits insulators: a U favours moments, and an order of charges or orbitals that would open a gap can be missed."]}, "run_times": {"this_property": ["r²SCAN+U+rVV10 relaxation in a fixed cell, 5 runs (4 atoms, 2,646 k-points, spin-polarised): from 12 s (3 steps) to 20 s (1 step) on 16 vCPUs, summing to 76 s."]}}